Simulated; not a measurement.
{"formula": "LiPb2BrCl4", "space_group": "C2/m", "property": "refractive index and optical absorption", "method": {"name": "r²SCAN+rVV10 by independent particles, moved to HSE06's gap, without excitons, local fields, phonons or spin–orbit coupling", "program": "dft", "known_error": "In our tests on 54 crystals with direct gaps over 1.2 eV, it missed the refractive index measured below the gap by 3% on average, while Abbe numbers were about a quarter too high, and absorption near the edge was often only half the measured."}, "notes": ["If p, d or f levels of Pb form a band edge, spin–orbit coupling mixes them, which can shrink the spread between polarisations.", "The onsets share the error of HSE06's gap. In our tests on ten halides of Tl or Pb, HSE06 without spin–orbit coupling missed the measured gap by 0.3 eV on average, either way.", "In our tests on five halides of Tl or Pb, HSE06's gap with the coupling was 0.4 to 1.0 eV narrower than the measured one.", "Coordinates of k are in the reciprocal axes of the conventional cell.", "The remaining notes are on the crystal's structure and ground state.", "Without spin–orbit coupling, the gap in r²SCAN+rVV10 of a halide of Tl or Pb is typically about 10% too narrow.", "With spin–orbit coupling a gap in r²SCAN+rVV10 is usually too narrow, so it needn't be nearer the real one than the gap without."], "caution": "Some of these results are doubtful; see the notes after them.", "values": {"refractive_index_at_long_wavelengths": 2.17, "electronic_permittivity": 4.7, "refractive_index_at_589_nm": 2.26, "refractive_index_at_589_nm_by_polarisation": {"at 24° from c": 2.13, "along b": 2.31, "at 47° from a": 2.32}, "birefringence_at_long_wavelengths": 0.157, "birefringence_at_589_nm": 0.188, "abbe_number": 18, "onset_of_direct_absorption_at_1_per_μm_eV": 4.22, "onset_above_band_gap_eV": 0.16, "onset_of_direct_absorption_at_10_per_μm_eV": 4.55, "direct_absorption_at_589_nm_per_μm": 0, "efficiency_of_an_ideal_solar_cell_0.5_μm_thick_by_direct_absorption_percent": 0.0}, "structure": {"cell": {"a": 12.341, "b": 4.041, "c": 8.676, "beta": 113.65}, "sites": [["Li", "2a", 0, 0, 0], ["Pb", "4i", 0.1886, 0, 0.7237], ["Br", "2d", 0, 0.5, 0.5], ["Cl", "4i", 0.1573, 0, 0.3024], ["Cl", "4i", 0.3799, 0, 0.0577]], "relaxed_in": "r²SCAN+rVV10", "starting_structure": "a calculated one from the Alexandria database"}, "ground_state": {"method": "r²SCAN+rVV10", "program": "dft", "energy_above_hull_meV_per_atom": 34, "magnetic_order": "none"}, "notes_on_the_results": {"notes": ["Every transition is moved up by 0.46 eV, which makes the least direct gap 4.14 eV, as in HSE06. The band gap in HSE06 is 4.07 eV, and without phonons nothing is absorbed between the two.", "The transition across r²SCAN+rVV10's least direct gap, at the zone-boundary point k = (1, 0, 0), is allowed: its Kane energy 2|p|²/m is 3.05 eV, as a mean over polarisations.", "Some polarisation reaches 1 per μm at 4.16 eV, and at 4.41 eV all of them do, a spread of 0.25 eV. The first polarisation lies nearly perpendicular to the bc plane and the last along b, 90° apart.", "Up to 11 eV, the mean ε₂, smoothed by 0.1 eV, has a peak of 11 at 5.7 eV.", "Spin–orbit coupling, which is left out, narrows the least direct gap by 0.74 eV, and may move the onsets by as much."]}, "run_times": {"this_property": ["HSE06 single point with band energies (8 atoms, 30 k-points, bands at 7 k-points): 8 s on 16 vCPUs (AMD EPYC).", "r²SCAN+rVV10 single point with independent-particle optics (8 atoms, 108 k-points, 70 bands, k·p interpolation between the k-points): 41 s on 4 vCPUs (Intel Xeon).", "r²SCAN+rVV10 single point with independent-particle optics (8 atoms, 108 k-points, 1 k-point for the optics, 19 empty bands): 22 s on 4 vCPUs (Intel Xeon).", "Together these used 6.3 vCPU-minutes."]}}